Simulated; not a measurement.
{"subject": "Diffusion of one Mo adatom on Co(0001) with Ni in a quarter of its top layer", "series": ["Adatoms on Co(0001) with Ni in a quarter of its top layer, in which the adatom changes", "Mo adatoms on Co(0001), with a solute in a quarter of its top layer, in which the solute changes"], "substrate": "The cell has Co₆₀Ni₄ and one adatom, in 10.06 × 10.06 Å at 60°, and is 22.0 Å high. It was cut from the hcp crystal (a = 2.516 Å in RPBE, and r²SCAN+rVV10's c/a of 1.626), with close-packed rows along x, and its lowest 32 atoms are held. The added element's arrangement is a chosen model, p(2×2), and wasn't compared with others, such as mixed, clustered or misfitted ones. In RPBE the slab's moments of over 0.3 μB are all parallel. The clean slab was relaxed in each semilocal method, also from one random shake, which found nothing lower by over 0.02 eV. No other reconstruction was tried, whatever the real face does.", "method": {"RPBE": "Plane-wave PAW in the DFT code, with a cutoff of 420 eV (the middle of a smooth one), 3 × 3 k-points centred on Γ, Gaussian smearing of 0.15 eV extrapolated to zero, and a dipole correction. Spin is collinear, with a free moment. Each site and saddle is converged to 0.03 eV/Å on DFT's own forces, and each saddle's DFT curvature along its path is negative or nearly zero, unless a doubt says otherwise. Forces had an SCF tolerance of 1e-6 eV an atom, which is looser than the default. Each energy had the default, and the program's search for lower electronic states. In a magnetic slab that search keeps the order of the slab's moments.", "r²SCAN+rVV10": "Converged in the same way at its own lattice constant (-2.1%), with a cutoff of 510 eV. Its points began at RPBE's, and it had no search of its own for other sites or paths.", "search": "The learned potential PET-OMat-S v1.0.0, corrected to this case's 14 RPBE points, proposed the structures. From 10 unlike places it found 3 sites and traced 1 path between sites, and 5 exchanges with one surface atom, of which DFT followed the lowest if it came within about 0.6 eV of the hops. Every energy here is DFT's, but which sites a saddle joins, and the stability of each point in other directions, rest on that corrected potential. An exchange that DFT didn't follow can still end far below the adatom's lowest site.", "left_out": "The energies have no zero-point or thermal part, and no spin–orbit coupling. The cell is neutral, and the surface has no defects but those named."}, "known_errors": ["No measurement on a strained, capped, alloyed or partly covered metal was compared. Against 87 measured barriers on flat faces, mostly of metals, r²SCAN+rVV10's median error is 26% (0.08 eV), more often too high than too low, which misses our mark of 20%. Between cases that share an adatom or a substrate and differ by over 0.1 eV, it has the right order in 169 of 186 pairs, with a mean error of 47% of the mean difference. The measurements have errors too, and those of different laboratories sometimes differ severalfold. On the 67 that all three have, the median errors are 25% in r²SCAN+rVV10, 26% in PBEsol and 19% in RPBE.", "Against 26 measured adsorption energies of metal atoms, nearly all on metals, r²SCAN+rVV10's median error is 26% (0.53 eV; always guessing the measured median gives 15%), and it binds too strongly in 21. That misses our mark of 10%.", "A harder search from other starts, begun on another potential, was made for 24 random cases of this sort. It changed none of 31 barriers by over 0.03 eV, and 2 more had a value in only one of the searches. Rearranged structures are only met by chance, and it met one over 0.1 eV below the usual search's lowest in 1 of those cases. In one its lowest site was 1.6 eV (20%) higher.", "In 15 random cases on flat metals, two more layers with a finer k-mesh and more vacuum changed barriers by a mean of 0.01 eV (2% of their mean size) and at most 0.03 eV, and adsorption energies by a mean of 0.04 eV (1% or less of their mean size) and at most 0.14 eV. In 1 case the larger cell gave no barrier. In one more the two cells' lowest sites were unlike structures, 2.8 eV apart.", "In 11 random cases on flat metals, a wider cell changed barriers by a mean of 0.01 eV (3% of their mean size) and at most 0.07 eV, and adsorption energies by a mean of 0.04 eV (1% of their mean size) and at most 0.11 eV. In one more the two cells' lowest sites were unlike structures, 1.1 eV apart."], "meanings": "An adsorption energy is from the clean slab and the free atom, and is negative where the atom binds. A barrier for hopping is the highest saddle on the lowest route that was found from the adatom's lowest site to a copy of it, less that site's energy. A structure counts as rearranged, and not as a site, if an atom of the slab has left its place, or if the adatom lies over 2 Å below where it would touch the slab from above (by covalent radii).", "energies_eV": {"barrier for hopping, in the easiest direction": {"RPBE": 0.533, "r²SCAN+rVV10": 0.273}, "adsorption energy": {"RPBE": -3.399, "r²SCAN+rVV10": -3.157}}, "rates_per_second": {"about": "At 25, 100, 250 and 400 °C, for crossing one copy of that saddle from the site that its barrier counts from, by transition-state theory with no tunnelling or recrossing. Every method takes RPBE's prefactors, which treat the adatom alone, on a held slab, as a quantum harmonic oscillator. The prefactors haven't been checked against measurements, and an error of 0.1 eV in a barrier changes a rate 49-fold at 25 °C and 5.6-fold at 400 °C.", "hopping, in the easiest direction": {"prefactor": "2.7e12, 2.7e12, 2.7e12, 2.7e12 (from vibrations of 3.0, 3.0 and 6.1 THz at the site, and 3.7 and 5.5 THz across the saddle)", "RPBE": "2.7e3, 1.7e5, 2.0e7, 2.8e8", "r²SCAN+rVV10": "6.6e7, 5.6e8, 6.3e9, 2.4e10"}}, "routes_in_RPBE": {"barrier for hopping, in the easiest direction": "Routes of this height span the whole plane. On the corrected potential one of them has 2 moves, of 2.5 and 2.5 Å, and advances by (-2.5, -4.3) Å."}, "sites_and_saddles_in_RPBE": {"lowest site": {"place": "an hcp hollow (above an atom of the second layer)", "nearest_neighbours_A": "3 Co at 2.23", "height_over_the_clean_slab's_outermost_atom_A": 1.58, "most_displaced_atom_of_the_slab": "Co, by 0.10 Å", "adatom's_Bader_charge_e": 0.37, "adatom's_Hirshfeld_moment_muB_along_the_top_layer's": -1.06, "change_in_the_work_function_eV": -0.74, "atoms_around_the_adatom_A": "Mo 0.00 0.00 0.00; Co 0.00 1.55 -1.61; Co -1.34 -0.77 -1.61; Co 1.34 -0.77 -1.61; Ni -2.50 1.44 -1.54; Ni 2.50 1.44 -1.54; Ni 0.00 -2.88 -1.54; Co 0.00 0.00 -3.62; Co 1.25 3.63 -1.63; Co -1.25 3.63 -1.63; Co -3.77 -0.73 -1.63; Co 3.77 -0.73 -1.63; Co -2.52 -2.90 -1.63; Co 2.52 -2.90 -1.63"}, "saddle of the hop": {"energy_over_the_lowest_site_eV": 0.533, "place": "0.3 Å from a bridge", "nearest_neighbours_A": "1 Co at 2.14, 1 Ni at 2.28, 1 Co at 2.50", "height_over_the_clean_slab's_outermost_atom_A": 1.65, "most_displaced_atom_of_the_slab": "Co, by 0.15 Å", "adatom's_Bader_charge_e": 0.36, "adatom's_Hirshfeld_moment_muB_along_the_top_layer's": -1.26, "change_in_the_work_function_eV": -0.77, "adatom's_rough_share_of_the_motion_along_the_path": 0.89, "atoms_around_the_adatom_A": "Mo 0.00 0.00 0.00; Co 1.25 0.17 -1.73; Ni -1.54 0.18 -1.67; Co -0.17 -1.94 -1.56; Co -0.15 2.31 -1.61; Co 2.38 -2.00 -1.67; Co -2.68 -2.01 -1.68; Co 2.37 2.36 -1.70; Co -0.15 0.91 -3.67; Co -2.69 2.38 -1.69; Ni 3.64 0.20 -1.65; Co 1.10 -1.26 -3.68; Co -1.42 -1.26 -3.67"}, "other site 1": {"energy_over_the_lowest_site_eV": 0.2, "place": "0.3 Å from an hcp hollow (above an atom of the second layer)", "nearest_neighbours_A": "2 Co at 2.19, 1 Ni at 2.34", "height_over_the_clean_slab's_outermost_atom_A": 1.62, "most_displaced_atom_of_the_slab": "Co, by 0.11 Å", "adatom's_Bader_charge_e": 0.38, "adatom's_Hirshfeld_moment_muB_along_the_top_layer's": -0.87, "change_in_the_work_function_eV": -0.77, "atoms_around_the_adatom_A": "Mo 0.00 0.00 0.00; Co 0.23 1.43 -1.64; Co -1.12 -0.92 -1.64; Ni 1.52 -0.88 -1.56; Co -2.27 1.31 -1.62; Co 0.22 -3.04 -1.64; Co 2.74 1.33 -1.64; Co 0.22 -0.13 -3.65; Ni -1.04 3.51 -1.61; Ni -3.56 -0.85 -1.61; Co 1.48 3.51 -1.66; Co -2.30 -3.03 -1.66"}}, "clean_surface": {"work_function_eV": {"RPBE": 4.71, "r²SCAN+rVV10": 5.04}, "top_layer's_d_band_centre_from_the_Fermi_level_eV": {"RPBE": {"Co": -1.4, "Ni": -1.58}}, "largest_Hirshfeld_moment_of_an_atom_muB": {"RPBE": 1.79, "r²SCAN+rVV10": 1.9}}, "free_atom": {"moment_muB": {"RPBE": 6.0, "r²SCAN+rVV10": 6.0}}, "run_times": ["r²SCAN+rVV10 relaxation of a bulk metal in the DFT code (2 atoms): 14 s on 8 vCPUs (AMD EPYC).", "r²SCAN+rVV10 relaxation of a clean slab (64 atoms): 323 s on 16 vCPUs (AMD EPYC).", "RPBE relaxation of a bulk metal in the DFT code (2 atoms): 13 s on 8 vCPUs (AMD EPYC).", "RPBE relaxation of a clean slab, 2 runs (64 atoms): 84 to 191 s each on 16 vCPUs (AMD EPYC).", "search for sites and paths on the learned potential PET-OMat-S v1.0.0 (65 atoms): 87 s on 8 vCPUs (Intel Xeon).", "RPBE single points that steer the search in the DFT code, 4 runs (65 atoms): 169 to 825 s each on 16 vCPUs (AMD EPYC, Intel Xeon).", "search for sites and paths on the learned potential PET-OMat-S v1.0.0, corrected to the DFT points so far, 3 runs (65 atoms): 78 to 209 s each on 8 vCPUs (AMD EPYC).", "RPBE points that settle a minimum, and its search for lower states, in the DFT code, 2 runs (65 atoms): 289 to 480 s each on 16 vCPUs (AMD EPYC, Intel Xeon).", "RPBE points that settle a saddle, and its search for lower states, in the DFT code (65 atoms): 393 s on 16 vCPUs (AMD EPYC).", "RPBE single point of a clean slab, with the search for lower states, in the DFT code (64 atoms): 215 s on 16 vCPUs (Intel Xeon).", "RPBE states of a free atom in the DFT code (1 atoms): 9 s on 8 vCPUs (AMD EPYC).", "RPBE single points for the adatom's vibrations in the DFT code, 2 runs (65 atoms): 308 to 824 s each on 16 vCPUs (AMD EPYC, AMD EPYC 9755).", "r²SCAN+rVV10 single point of a clean slab, with the search for lower states, in the DFT code (64 atoms): 589 s on 16 vCPUs (AMD EPYC).", "r²SCAN+rVV10 states of a free atom in the DFT code (1 atoms): 32 s on 8 vCPUs (AMD EPYC).", "r²SCAN+rVV10 points that settle a minimum, and its search for lower states, in the DFT code, 2 runs (65 atoms): 1,185 to 1,188 s each on 16 vCPUs (AMD EPYC, Intel Xeon).", "r²SCAN+rVV10 points that settle a saddle, and its search for lower states, in the DFT code (65 atoms): 961 s on 16 vCPUs (AMD EPYC)."]}